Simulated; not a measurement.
{"formula": "BaSnO3", "space_group": "Pm-3m", "property": "the elastic constants, and the bulk, shear and Young's moduli", "method": {"name": "small strains, starting from the crystal as relaxed in SCAN", "program": "VASP 6.6.1", "run_in": "SCAN", "as_run": ["VASP strained the relaxed crystal, in SCAN."], "in_general": "The cell is strained slightly along each independent direction, its atoms are relaxed, and the elastic constants are read from the stresses, in the ground state's own method and magnetic order. The moduli are Hill's means for a dense polycrystal at 0 K. They say how a perfect crystal gives at first, and nothing of when it yields or breaks. Our DFT code, VASP or ABINIT gives the forces and stresses, and our own scripts fit the constants to them. Outside our DFT code they also relax the atoms, and they correct VASP's stress for its cutoff."}, "notes": ["VASP strained the relaxed crystal, in SCAN."], "values": {"bulk_modulus_in_GPa": 156, "shear_modulus_in_GPa": 103, "Young's_modulus_in_GPa": 253}, "structure": {"cell": {"a": 4.128}, "sites": [["Ba", "1a", 0, 0, 0], ["Sn", "1b", 0.5, 0.5, 0.5], ["O", "3c", 0, 0.5, 0.5]], "relaxed_in": "SCAN", "starting_structure": "a measured one from the Crystallography Open Database"}, "notes_on_the_results": {"notes": ["Elastic constants in GPa (atoms relaxed under strains of about 1%): C₁₁ = 294, C₁₂ = 86.9, C₄₄ = 102.", "A polycrystal, by Hill's mean: bulk modulus 156 GPa, shear modulus 103 GPa, Young's modulus 253 GPa, Poisson's ratio 0.23."]}, "run_times": {"this_calculation": ["The learned potential PET-OMat, finite-difference Hessian to precondition DFT's relaxation, 2 runs (5 atoms): 1 s each on 4 vCPUs (Intel Xeon).", "VASP, SCAN relaxation in a fixed cell for the elastic constants, 2 runs (5 atoms, 256 k-points, 1 step): 92 s to 2.0 min each on 4 vCPUs (Intel Xeon).", "Together these used 14 vCPU-minutes."]}}